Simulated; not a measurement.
{"formula": "LaCrZr2N4", "space_group": "Cmcm", "property": "band gap", "method": {"name": "HSE06, without phonons or spin–orbit coupling", "program": "dft", "known_error": "In our tests HSE06 left no gap in two magnets that are measured to have one of about 1 eV or more."}, "notes": ["The calculation keeps the crystal's symmetry, so it could miss a gap that needs orbitals or charges to order, or atoms to pair.", "The remaining notes are on the crystal's structure and ground state.", "r²SCAN can give a metal moments that are too large, or that the real one lacks, and can choose the wrong order.", "r²SCAN puts the magnetic metals Cr, Fe and Co too low in energy beside many of their compounds, so this crystal's energy above the hull may be too high."], "structure": {"cell": {"a": 3.302, "b": 11.336, "c": 11.177}, "sites": [["La", "4c", 0, 0.0969, 0.25], ["Cr", "4c", 0, 0.8327, 0.25], ["Zr", "8f", 0, 0.3697, 0.0448], ["N", "4a", 0, 0, 0], ["N", "4c", 0, 0.4268, 0.25], ["N", "8f", 0, 0.2673, 0.615]], "relaxed_in": "r²SCAN", "starting_structure": "a calculated one from the Alexandria database"}, "values": {"band_gap_eV": 0.0}, "ground_state": {"method": "r²SCAN", "program": "dft", "energy_above_hull_meV_per_atom": 64, "band_gap_eV": 0.0, "magnetic_order": "antiferromagnetic"}, "notes_on_the_results": {"notes": ["The valence and conduction bands overlap, by at least 0.19 eV."]}, "run_times": {"this_property": ["HSE06 single point with band energies (32 atoms, 48 k-points, bands at 9 k-points, spin-polarised): 77 s on 32 vCPUs (AMD EPYC).", "PBEsol+U single point, 5 runs (32 atoms, 6 k-points, spin-polarised): 11 to 20 s each on 4 vCPUs (AMD EPYC), summing to 80 s.", "PBEsol+U search for the lowest filling of the orbitals (32 atoms, 6 k-points, spin-polarised, light settings): 24 s on 4 vCPUs (AMD EPYC).", "HSE06 single point (32 atoms, 48 k-points, spin-polarised): 66 s on 32 vCPUs (AMD EPYC).", "Together these used 83 vCPU-minutes."]}}